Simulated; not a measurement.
{"formula": "Li4V(BO3)2", "space_group": "Pnnm", "property": "magnetic ground state among collinear orders", "method": {"name": "r²SCAN+U (U = 1 eV on V)", "program": "dft", "known_error": "On oxides and halides with a U in our tests, it told rightly whether a magnet has a net moment or is an antiferromagnet in 158 of 184, missed measured ordered moments by 0.3 μB on average, and gave an order to 10 of 11 that really have none. Its competing phases and elements may have used any of our builds. Put on one zero, their energies agreed within 0.13 meV per atom in nine of ten, but about one magnetic run in fifty ended in another state."}, "notes": ["The moments are spins alone, and a site's is that within a sphere whose radius is about 0.4 of its atom's shortest bond.", "In our tests on oxides, the gap in r²SCAN with a U missed measured ones by 0.5 eV on average, and was about as often too wide as too narrow."], "caution": "Some of these results are doubtful; see the notes after them.", "structure": {"cell": {"a": 7.779, "b": 9.177, "c": 3.292}, "sites": [["Li", "4g", 0.1744, 0.4483, 0], ["Li", "4g", 0.4864, 0.7998, 0], ["V", "2a", 0, 0, 0], ["B", "4g", 0.2262, 0.7038, 0], ["O", "4g", 0.0704, 0.6373, 0], ["O", "4g", 0.24, 0.8541, 0], ["O", "4g", 0.375, 0.6175, 0]], "relaxed_in": "r²SCAN+U (U = 1 eV on V)", "starting_structure": "a calculated one from the Alexandria database"}, "values": {"magnetic_order": "antiferromagnetic", "kind_of_order_is_decided_in_this_method": true, "net_moment_μB_per_formula_unit": 0.0, "site_moments_μB": {"V": [2.33, -2.33]}, "list_of_orders": [{"order": "the ground state's order (spins opposed in all of the V–V pairs at 3.32 Å and half at 6.23 Å)", "energy_meV_per_magnetic_atom": -19.7}, {"order": "spins opposed in half of the V–V pairs at 3.32 Å and 1/4 at 6.23 Å", "energy_meV_per_magnetic_atom": -9.9}, {"order": "parallel spins", "energy_meV_per_magnetic_atom": 0}, {"order": "spins opposed in none of the V–V pairs at 3.32 Å and half at 6.23 Å", "energy_meV_per_magnetic_atom": 0.5}]}, "ground_state": {"method": "r²SCAN+U", "program": "dft", "energy_above_hull_meV_per_atom": 26}, "notes_on_the_results": {"notes": ["By their coarse meshes of k-points, the list's energies can be several meV off.", "The lowest calculated mixture of competing phases rests on the fitted energy of V, with which that metal's compounds are usually off by 0.1 eV for each of its atoms, and seldom by over 0.3. Alloys and other metal-rich compounds of V are left out in r²SCAN+U, and one of them might lower the mixture.", "Spins are opposed in all of the V–V pairs at 3.29 Å. The spins form (001) layers 1.6 Å apart, two up and two down.", "This is the lowest state found from six collinear starts. The list's distances and energies, per V, are from rougher runs with fewer k-points, on the structure relaxed from parallel spins. With the two compared states relaxed and with the full k-points, this state lies 22 meV per V below parallel spins. The list leaves out further states, from +0.9 up."]}}